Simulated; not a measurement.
{"formula": "LaPt2Au3", "space_group": "P6/mmm", "property": "optical response and colour of a metal", "method": {"name": "r²SCAN", "program": "dft", "known_error": "In our tests on 21 metals, its reflectance near 633 nm missed the measured one by 4 percentage points in the median, but by 19 to 28 in copper, TiN and AuAl₂, and in an earlier test by 38 in VN."}, "notes": ["The spectrum is that of independent particles, without local fields or spin–orbit coupling. The free electrons' damping isn't calculated, but taken as 0.1 eV. The transitions between bands are smeared by 0.1 eV, and their lifetimes, which would smooth peaks and dips, are left out.", "A reflectance is a flat surface's at normal incidence, and the colour is that of its mirror reflection in daylight. They and ε are means over polarisations. The film is free-standing and has that mean ε, and the sunlight is AM1.5G. The sphere is far smaller than the wavelength, and a value for a range is a mean over photon energy.", "r²SCAN puts the filled d bands of Au too high, so any transitions from them begin too low, in a true metal by some tenths of an eV. r²SCAN misplaces the f levels of La, so the transitions from or to them are unreliable.", "The lowest plasmon is taken as the first energy at which ε₁ rises through zero with an ε₂ under 2, or under 5 if that zero is sharp. The strongest peak of energy loss can lie far higher. Over 8 eV ε₁ often grazes zero, so the plasmon can be many eV wide, and another zero could have counted. Its energy hasn't been tested against measurement."], "caution": "The crystal's structure or ground state is in some doubt; see the notes after the results.", "structure": {"cell": {"a": 5.5, "c": 4.578}, "sites": [["La", "1a", 0, 0, 0], ["Pt", "2c", "1/3", "2/3", 0], ["Au", "3g", 0.5, 0, 0.5]], "relaxed_in": "r²SCAN", "starting_structure": "a calculated one from the Alexandria database"}, "values": {"unscreened_plasma_energy_of_free_electrons_eV": 3.68, "least_unscreened_plasma_energy_over_polarisations_eV": 3.15, "polarisation_of_plasmon_and_onset": "along c", "lowest_plasmon_eV": 23.66, "interband_onset_eV": null, "reflectance_percent": {"450 nm": 55, "550 nm": 59, "633 nm": 59, "650 nm": 60}, "permittivity_at_633_nm": {"ε1": -4.6, "ε2": 18}, "interband_ε2": {"0.5 eV": 78, "0.75 eV": 94, "1 eV": 58, "1.25 eV": 33, "1.5 eV": 24, "2 eV": 18, "3 eV": 12, "5 eV": 6.2}, "plasmonic_quality_−ε1/ε2_at_633_nm": 0.26, "colour_CIELAB": {"L*": 81, "a*": -1, "b*": 3, "C*": 3}, "sunlight_absorbed_by_an_opaque_piece_percent": 35, "daylight_through_a_10_nm_film_percent": 25, "width_of_hyperbolic_range_eV": 0.0, "absorption_of_a_small_sphere_in_water_um2_per_um3": {"400 to 700 nm": 18, "700 to 1350 nm": 4.2}, "mean_interband_ε2_from_800_to_2500_nm": 58}, "ground_state": {"method": "r²SCAN", "program": "dft", "energy_above_hull_meV_per_atom": 72, "magnetic_order": "none"}, "notes_on_the_results": {"notes": ["The free electrons' plasma energy is 3.68 eV (3.1 across c and 4.6 along c). The plasmon is given for light polarised along c, where the crystal conducts best. That polarisation's ε₁ first rises through zero at 0.43 eV, but with an ε₂ of 130 that is too damped to count as a plasmon. The lowest zero that is sharp, or has little loss, is the plasmon at 23.66 eV.", "Up to 8 eV, the mean ε₂ of the transitions between bands has local peaks of 97 at 0.7 eV and 9.6 at 4.1 eV. For light polarised along c, the ε₂ of the transitions between bands is already over 1 at 0.3 eV, the lowest energy that is looked at, so no onset is given. A clear window, in which it stays under 1 just above the plasmon, is looked for only where the plasmon lies under 5 eV.", "At 633 nm, by axis, ε is −0.67 + 20i across c and −12 + 14i along c. Depending on the polarisation, it reflects 54% across c and 70% along c, a contrast of 15 points by the unrounded values.", "Between 0.5 and 5 eV, a small sphere of it in water absorbs with its most prominent peak at 3.37 eV, where its cross-section for each volume is 56 μm² per μm³ and ε is −3.2 + 4.7i for the polarisation that absorbs most. By 5 eV that cross-section has risen further, to 79. The sphere's plasmon needs ε₁ near −3.5 and a small ε₂.", "From 5.65 eV to 6.48 eV, ε₁ is negative for one polarisation and positive for another, and that is the widest of several such stretches. But to count as hyperbolic it has to be larger in size than ε₂ in both, and no such range is 0.05 eV wide. Within that stretch it comes nearest at 6.09 eV, where ε is −0.82 + 4.4i across c and 0.58 + 3.1i along c.", "The remaining notes are on the crystal's structure and ground state.", "The crystal lies 72 meV per atom above another structure of this formula, one built by analogy with a form of CePt₂Au₃, in space group Imm2."]}, "run_times": {"this_property": ["r²SCAN single point with independent-particle optics (6 atoms, 640 k-points, 111 bands, k·p interpolation between the k-points): 2.1 min on 4 vCPUs (Intel Xeon)."]}}